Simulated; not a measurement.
{"formula": "HgGa4Sb4Te", "space_group": "R3m", "property": "relaxed structure and formation energy", "method": {"name": "r²SCAN+rVV10", "program": "dft", "known_error": "On compounds with a large volume per atom in our tests, it missed measured formation enthalpies by 0.06 eV per atom and volumes by 1.7% on average. Its competing phases and elements may have used any of our builds. Put on one zero, their energies agreed within 0.13 meV per atom in nine of ten, but about one magnetic run in fifty ended in another state."}, "notes": ["A learned potential took the relaxation's first steps, and DFT finished it. No distortion of lower symmetry was looked for, except any that an order of spins or orbitals brings, so the crystal may be unstable against one.", "The hull is built from a list of measured and predicted phases of these elements, in the same method. Most of those were relaxed by a learned potential and then loosely by DFT, which in a few left the potential's cell as it was.", "A label such as Ga1 counts that element's sites, in the structure's order.", "Our list of phases has no other structure of this formula, so none was compared.", "Without spin–orbit coupling, a narrow gap in r²SCAN+rVV10 of a compound of Sb, Te, Hg or Tl can be too wide as well as too narrow.", "With spin–orbit coupling a gap in r²SCAN+rVV10 is usually too narrow, so it needn't be nearer the real one than the gap without."], "caution": "Some of these results are doubtful; see the notes after them.", "structure": {"cell": {"a": 4.352, "c": 54.059}, "sites": [["Hg", "3a", 0, 0, 0], ["Ga", "3a", 0, 0, 0.196], ["Ga", "3a", 0, 0, 0.3993], ["Ga", "3a", 0, 0, 0.594], ["Ga", "3a", 0, 0, 0.7976], ["Sb", "3a", 0, 0, 0.0502], ["Sb", "3a", 0, 0, 0.245], ["Sb", "3a", 0, 0, 0.4483], ["Sb", "3a", 0, 0, 0.8466], ["Te", "3a", 0, 0, 0.6425]], "relaxed_in": "r²SCAN+rVV10", "before_relaxation": {"source": "a calculated one, made by putting other elements into a structure from the Materials Project or the Crystallography Open Database and relaxing it with the learned potential PET-OMat", "space_group": "R3m", "cell": {"a": 4.439, "c": 55.002}, "sites": [["Hg", "3a", 0, 0, 0], ["Ga", "3a", 0, 0, 0.1961], ["Ga", "3a", 0, 0, 0.3994], ["Ga", "3a", 0, 0, 0.5943], ["Ga", "3a", 0, 0, 0.7978], ["Sb", "3a", 0, 0, 0.0502], ["Sb", "3a", 0, 0, 0.2452], ["Sb", "3a", 0, 0, 0.4485], ["Sb", "3a", 0, 0, 0.8468], ["Te", "3a", 0, 0, 0.6429]]}}, "values": {"formation_energy_eV_per_atom": -0.192, "energy_above_hull_meV_per_atom": 15, "cohesive_energy_eV_per_atom": 2.85, "band_gap_eV": 0.21, "gap_is_direct": true, "least_direct_gap_eV": 0.21, "density_g_per_cm3": 6.15, "volume_Å3_per_atom": 29.55, "magnetic_order": "none", "formation_energy_with_spin_orbit_eV_per_atom": -0.196, "band_gap_with_spin_orbit_eV": 0.0, "states_at_fermi_level_with_spin_orbit_per_eV_per_atom": 0.002, "dimensions_of_bonding": 3, "is_polar": true, "nearest_neighbours_Å": {"Ga–Te": 2.62, "Ga–Sb": 2.65, "Hg–Sb": 2.71}, "neighbours": {"Hg": "1 Sb at 2.71 Å and 3 Te at 2.83 Å [HgSbTe₃ tetrahedron, angles 100 to 117°]", "Ga1, Ga2 and Ga4": "4 Sb at 2.65 to 2.66 Å [tetrahedron]", "Ga3": "1 Te at 2.62 Å and 3 Sb at 2.65 Å [GaTeSb₃ tetrahedron]", "Sb1": "3 Ga at 2.65 Å and 1 Hg at 2.71 Å", "Sb2, Sb3 and Sb4": "4 Ga at 2.65 to 2.66 Å [tetrahedron]", "Te": "1 Ga at 2.62 Å and 3 Hg at 2.83 Å [TeGaHg₃ tetrahedron, angles 100 to 117°]"}, "lowest_mixture_of_other_formulas": [{"formula": "GaSb", "space_group": "F-43m", "share_of_atoms": 0.6, "formation_energy_eV_per_atom": -0.206, "structure_is_from": "the Materials Project"}, {"formula": "GaTe", "space_group": "C2/m", "share_of_atoms": 0.2, "formation_energy_eV_per_atom": -0.416, "structure_is_from": "the Materials Project"}, {"formula": "Hg", "share_of_atoms": 0.1}, {"formula": "Sb", "share_of_atoms": 0.1}], "energy_above_that_mixture_meV_per_atom": 15}, "notes_on_the_results": {"notes": ["The values with spin–orbit coupling rest on a further run, with no atom moved. All the others leave it out. The states at the Fermi level that it has with the coupling are averaged over about 0.1 eV, and the mesh of k-points doesn't resolve so few.", "With a gap as narrow as this crystal's, r²SCAN+rVV10 can put the wrong valley lowest, as it does in Ge.", "Through its 3 Te, Hg shares corners with 6 Hg (Hg–Te–Hg 100°). That count leaves out Ga and Sb.", "The formation energy is relative to solid Hg, α-Ga, rhombohedral Sb and trigonal Te.", "No moments survive from a start with parallel spins.", "The band gap is direct, at Γ.", "With spin–orbit coupling any gap is at most 0.01 eV."]}, "run_times": {"relaxation_and_ground_state": ["The learned potential PET-MAD, first guess at the structure, which DFT may not use (10 atoms): 15 s on 4 vCPUs (Intel Xeon).", "r²SCAN+rVV10 single point, 6 runs (10 atoms): from 5 s (49 k-points, light settings) to 30 s (49 k-points, spin-polarised) on 4 vCPUs, summing to 84 s.", "r²SCAN+rVV10 relaxation (10 atoms, 169 k-points, 4 steps): 18 s on 4 vCPUs (AMD EPYC 9R45).", "r²SCAN+rVV10 single point with band energies, 2 runs (10 atoms, 100 k-points): 11 s (bands at 3 k-points) and 24 s (bands at 55 k-points) on 4 vCPUs (AMD EPYC 9R45).", "r²SCAN+rVV10 single point with band energies (10 atoms, 100 k-points, bands at 19 k-points): 11 s on 16 vCPUs (AMD EPYC).", "r²SCAN+rVV10+SOC single point with band energies (10 atoms, 49 k-points, bands at 8 k-points): 56 s on 4 vCPUs (Intel Xeon Platinum 8375C).", "r²SCAN+rVV10+SOC single point with density of states (10 atoms, 100 k-points, 800-point k-mesh for the density of states): 10 s on one H100 GPU.", "Together these used 17 vCPU-minutes and 10 s of an H100."]}}